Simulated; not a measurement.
{"formula": "Ta2V3Mo6", "space_group": "C2/m", "property": "electric field gradients and quadrupole couplings", "method": {"name": "r²SCAN", "program": "dft", "known_error": "In our tests on 74 crystals, none a known magnet or with a U, 83 quadrupole couplings lay typically 10% from the measured ones, but small ones can be far off, and in four salts with nearly degenerate d orbitals Fe's Mössbauer splittings were mostly 1.6 to 3 times too large."}, "notes": ["The gradients are for atoms at rest. Vzz is the tensor's principal value of largest size. A coupling is the size of eQVzz/h, for the isotope's tabulated quadrupole moment Q (Stone, IAEA, INDC(NDS)-0833, 2021). A site's number counts its element's sites in the structure's order.", "Spin–orbit coupling is left out, which can move the gradients at and beside Ta. In our tests it moved some heavy elements' by next to nothing, and Bi's in Bi₂Se₃ by over half.", "The gradients are those of the magnetic state, whose order, uneven filling of the orbitals or slight distortion can give a site a gradient or an asymmetry that the structure's symmetry forbids. Where it makes a site's atoms differ, the largest is given. An NQR line leaves out the hyperfine field of that order, which would split it."], "caution": "Some of these results are doubtful; see the notes after them.", "values": {"sites": {"Ta": {"Vzz_1e21_V_per_m2": -1.91, "asymmetry": 0.02, "isotope": "181Ta", "quadrupole_coupling_size_MHz": 147, "highest_NQR_line_MHz": 31.4}, "V1": {"Vzz_1e21_V_per_m2": -1.48, "asymmetry": 0.99, "isotope": "51V", "quadrupole_coupling_size_MHz": 1.86, "highest_NQR_line_MHz": 0.356}, "V2": {"Vzz_1e21_V_per_m2": 0.39, "asymmetry": 0.65, "Vzz_axis": "towards a neighbouring V", "isotope": "51V", "quadrupole_coupling_size_MHz": 0.49, "highest_NQR_line_MHz": 0.1}, "Mo1": {"Vzz_1e21_V_per_m2": null}, "Mo2": {"Vzz_1e21_V_per_m2": -0.93, "asymmetry": 0.91, "isotope": "95Mo", "quadrupole_coupling_size_MHz": 0.493, "highest_NQR_line_MHz": 0.132}, "Mo3": {"Vzz_1e21_V_per_m2": -1.15, "asymmetry": 0.72, "isotope": "95Mo", "quadrupole_coupling_size_MHz": 0.611, "highest_NQR_line_MHz": 0.169}}}, "structure": {"cell": {"a": 28.101, "b": 4.395, "c": 2.748, "beta": 93.71}, "sites": [["Ta", "4i", 0.4533, 0, 0.6359], ["V", "2a", 0, 0, 0], ["V", "4i", 0.1837, 0, 0.4543], ["Mo", "4i", 0.0943, 0, 0.7341], ["Mo", "4i", 0.272, 0, 0.1814], ["Mo", "4i", 0.3604, 0, 0.9158]], "relaxed_in": "r²SCAN", "starting_structure": "a calculated one from the Alexandria database"}, "ground_state": {"method": "r²SCAN", "program": "dft", "energy_above_hull_meV_per_atom": 81, "magnetic_order": "antiferromagnetic", "kind_of_order_is_decided_in_this_method": false}, "notes_on_the_results": {"notes": ["In 10²¹ V/m², Vzz comes out as −0.3 (asymmetry 0.94) at Mo1. That isn't given as a value, since it changes much with the k-points.", "At V2, a coarser mesh of k-points changes the gradient by 8%.", "By Löwdin's projections, V1's d orbitals hold 3.89 electrons, and dxy + dx²−y² − (dxz + dyz)/2 − dz² is −0.10, with z along the axis of Vzz; V2's d orbitals hold 3.87 electrons, and dxy + dx²−y² − (dxz + dyz)/2 − dz² is 0.00, with z along the axis of Vzz. These counts move charge from anions to cations, so they compare only between sites with like neighbours, and to about 0.03 electron. A positive imbalance makes Vzz more positive, but uneven p orbitals, which aren't counted, often outweigh it.", "At Ta, Mo2 and Mo3, a coarser mesh of k-points may change the gradient by up to a quarter, or by 0.04 × 10²¹ V/m² where it is small.", "Where the asymmetry is near 1, Vzz's sign and axis say little.", "The remaining notes are on the crystal's structure and ground state.", "The magnetic order is undecided, since the lowest states are too close to rank with confidence. DFT often gives a metal weak moments that the real one lacks, so this one's may not be real."]}, "run_times": {"this_property": ["r²SCAN single point with electric field gradients, 2 runs (22 atoms, spin-polarised): 2.0 min (270 k-points) and 3.2 min (576 k-points) on 16 vCPUs (AMD EPYC).", "r²SCAN single point (22 atoms, 270 k-points, spin-polarised): 2.2 min on 16 vCPUs (AMD EPYC).", "Together these used 2.0 vCPU-hours."]}}